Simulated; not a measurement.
{"formula": "Sc4Ti2N3S3", "space_group": "C2/c", "property": "electric field gradients and quadrupole couplings", "method": {"name": "r²SCAN", "program": "dft", "known_error": "In our tests on 74 crystals, 83 quadrupole couplings of various elements lay typically 10% from the measured ones, and within 25% four times in five, though small ones can be far off."}, "notes": ["The gradients are for atoms at rest. Vzz is the tensor's principal value of largest size. A coupling is the size of eQVzz/h, for the isotope's tabulated quadrupole moment Q (Stone, IAEA, INDC(NDS)-0833, 2021). A site's number counts its element's sites in the structure's order."], "caution": "Some of these results are doubtful; see the notes after them.", "structure": {"cell": {"a": 9.872, "b": 5.711, "c": 11.983, "beta": 105.86}, "sites": [["Sc", "8f", 0.1175, 0.0818, 0.1023], ["Sc", "8f", 0.2151, 0.0835, 0.3977], ["Ti", "8f", 0.0516, 0.4176, 0.9082], ["N", "4c", 0.25, 0.25, 0], ["N", "8f", 0.0822, 0.2534, 0.4999], ["S", "4e", 0, 0.9007, 0.25], ["S", "8f", 0.159, 0.4236, 0.2495]], "relaxed_in": "r²SCAN", "starting_structure": "a calculated one from the Open Quantum Materials Database"}, "values": {"sites": {"Sc1": {"Vzz_1e21_V_per_m2": 0.47, "asymmetry": 0.78, "Vzz_axis": "towards a neighbouring N", "isotope": "45Sc", "quadrupole_coupling_size_MHz": 2.51, "highest_NQR_line_MHz": 0.503}, "Sc2": {"Vzz_1e21_V_per_m2": 0.39, "asymmetry": 0.74, "Vzz_axis": "towards a neighbouring N", "isotope": "45Sc", "quadrupole_coupling_size_MHz": 2.07, "highest_NQR_line_MHz": 0.417}, "Ti": {"Vzz_1e21_V_per_m2": 2.06, "asymmetry": 0.25, "isotope": "49Ti", "quadrupole_coupling_size_MHz": 12.3, "highest_NQR_line_MHz": 2.61}, "N1": {"Vzz_1e21_V_per_m2": 0.78, "asymmetry": 0.04, "isotope": "14N", "quadrupole_coupling_size_MHz": 0.385, "highest_NQR_line_MHz": 0.293}, "N2": {"Vzz_1e21_V_per_m2": 0.22, "asymmetry": 0.88, "isotope": "14N", "quadrupole_coupling_size_MHz": 0.111, "highest_NQR_line_MHz": 0.107}, "S1": {"Vzz_1e21_V_per_m2": 3.51, "asymmetry": 0.71, "isotope": "33S", "quadrupole_coupling_size_MHz": 5.89, "highest_NQR_line_MHz": 3.19}, "S2": {"Vzz_1e21_V_per_m2": 3.5, "asymmetry": 0.69, "isotope": "33S", "quadrupole_coupling_size_MHz": 5.87, "highest_NQR_line_MHz": 3.16}}}, "ground_state": {"method": "r²SCAN", "program": "dft", "energy_above_hull_meV_per_atom": 90, "magnetic_order": "none"}, "notes_on_the_results": {"notes": ["At Ti, N1, N2, S1 and S2, a coarser mesh of k-points may change the gradient by up to a quarter, or by 0.04 × 10²¹ V/m² where it is small.", "Where the asymmetry is near 1, Vzz's sign and axis say little."]}, "run_times": {"this_property": ["r²SCAN single point with electric field gradients, 2 runs (24 atoms): 23 s (288 k-points) and 46 s (605 k-points) on 16 vCPUs (Intel Xeon)."]}}